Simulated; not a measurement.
{"series": "The resistance of grain boundaries in V (bcc): the misorientation of the (310) twin, on other planes through [001]", "what_changes": "the plane's inclination to (310). A member keeps its usual name, which may be another description of the same boundary.", "about": "These values are gathered from the members' own records, and the series may have further members that aren't given here. A pair of members is compared in the methods that have both. The methods disagree on it if two put it in opposite orders, each by more than any stated margin, and it's otherwise too close to tell if one is within that margin. Signs are counted likewise. A percentage is null where the mean size is within the margin. Agreement between methods doesn't show that they're right.", "quantities": [{"quantity": "the specific resistance at 300 K, in fΩ m²", "methods_and_checks": ["The resistance leaves out the perfect crystals' ballistic one. This method missed its lab check. As a share of what measured polycrystals show for each boundary crossed, which is itself uncertain by up to twofold, the median resistance of clean coincidence boundaries was about 90% in Al, 20% in Cu and 20% in Ni. Against less certain measurements it was about 50% in Au and 80% in Mo. Aluminium's coherent twin resisted 9 times as much as in its one measurement, in each of two programs. Earlier studies by this method missed too, as real boundaries in bulk metals resisted more than the calculated ones."], "members": [{"member": "Σ5 (310)[001] symmetric tilt boundary, at 0°"}, {"member": "Σ5 (110)/(7-10)[001] asymmetric tilt boundary, at 26.6°"}, {"member": "Σ5 (210)[001] symmetric tilt boundary, at 45.0°"}]}]}